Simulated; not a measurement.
{"formula": "NaBH4", "space_group": "P4_2/nmc", "property": "phonon spectrum", "method": {"name": "harmonic phonons by finite displacements in r²SCAN", "program": "The DFT code for the forces and phonopy 4.13 for the interpolation, with our own scripts for the force constants and sums", "known_error": "In our tests of r²SCAN on insulators without moments, the highest optical frequency at Γ, without any longitudinal shift, was typically 1.3% from the measured one (91 crystals) and the entropy at 298 K 1.2% (62), with nine in ten within about 6 and 4%, but one soft polar mode was 30% too low."}, "notes": ["The force constants are from frozen waves at 10 distinct wavevectors, on a superlattice that is at least 16 Å across.", "The LO–TO splitting is from Born charges and ε∞ found by perturbation theory with r²SCAN.", "The sums over the modes are given whether or not the crystal survives to each temperature, and leave out anharmonicity and thermal expansion.", "An instability between the calculated wavevectors could be missed, as could a weak one to a uniform strain.", "The Debye temperature is that of a Debye spectrum with the same mean frequency, and can lie far from the usual one, which rests on the sound waves.", "The dispersion's lines are in the reciprocal axes of the conventional cell, and run from Γ up to the wave that doubles the primitive cell. A point with * is interpolated, which is least sure for the lowest branches, and can make a real mode imaginary. At ζ = 0 the longitudinal modes have their shift for that direction.", "The remaining notes are on the crystal's structure and ground state.", "The gap in r²SCAN is typically 20 to 30% too narrow, by our tests."], "values": {"has_imaginary_modes": false, "highest_frequency_cm-1": 2465, "optical_frequencies_at_gamma_cm-1": [105, 105, 153, 153, 157, 166, 166, 190, 224, 275, 275, 277, 381, 381, 410, 1131, 1131, 1144, 1144, 1157, 1163, 1274, 1289, 1303, 1305, 2389, 2394, 2394, 2394, 2426, 2427, 2427, 2465], "frequencies_at_zone_boundary_cm-1": {"Z": [69, 69, 75, 75, 132, 132, 157, 157, 200, 200, 272, 272, 314, 314, 321, 321, 345, 345, 1137, 1137, 1138, 1138, 1165, 1165, 1282, 1282, 1304, 1304, 2391, 2391, 2393, 2393, 2427, 2427, 2462, 2462], "R": [78, 78, 114, 114, 127, 127, 165, 165, 191, 191, 245, 245, 282, 282, 396, 396, 415, 415, 1136, 1136, 1141, 1141, 1152, 1152, 1283, 1283, 1300, 1300, 2380, 2380, 2410, 2410, 2424, 2424, 2460, 2460], "X": [82, 82, 114, 114, 147, 147, 150, 150, 229, 229, 269, 269, 317, 317, 335, 335, 412, 412, 1136, 1136, 1142, 1142, 1151, 1151, 1283, 1283, 1300, 1300, 2380, 2380, 2410, 2410, 2429, 2429, 2458, 2458], "M": [86, 86, 102, 102, 131, 131, 163, 163, 191, 191, 260, 260, 364, 364, 391, 391, 436, 436, 1136, 1136, 1140, 1140, 1141, 1141, 1283, 1283, 1297, 1297, 2374, 2374, 2408, 2408, 2442, 2442, 2455, 2455], "A": [117, 117, 117, 117, 157, 157, 211, 211, 226, 226, 226, 226, 342, 342, 410, 410, 410, 410, 1138, 1138, 1138, 1138, 1140, 1140, 1284, 1284, 1296, 1296, 2374, 2374, 2410, 2410, 2448, 2448, 2448, 2448]}, "dispersion_cm-1": {"(ζ, 0, 0)": {"ζ = 0": [0, 0, 0, 105, 105, 153, 157, 166, 166, 190, 224, 258, 275, 277, 280, 381, 381, 410, 1131, 1139, 1144, 1144, 1157, 1163, 1274, 1289, 1303, 1305, 2389, 2394, 2394, 2426, 2427, 2427, 2430, 2465], "ζ = 1/4*": [44, 60, 100, 104, 129, 146, 151, 153, 226, 240, 246, 249, 271, 285, 347, 363, 390, 396, 1132, 1140, 1141, 1143, 1155, 1157, 1277, 1288, 1302, 1303, 2385, 2386, 2398, 2422, 2423, 2433, 2444, 2462], "ζ = 1/2": [82, 82, 114, 114, 147, 147, 150, 150, 229, 229, 269, 269, 317, 317, 335, 335, 412, 412, 1136, 1136, 1142, 1142, 1151, 1151, 1283, 1283, 1300, 1300, 2380, 2380, 2410, 2410, 2429, 2429, 2458, 2458]}, "(ζ, ζ, 0)": {"ζ = 0": [0, 0, 0, 105, 105, 153, 157, 166, 166, 190, 224, 258, 275, 277, 280, 381, 381, 410, 1131, 1139, 1144, 1144, 1157, 1163, 1274, 1289, 1303, 1305, 2389, 2394, 2394, 2426, 2427, 2427, 2430, 2465], "ζ = 1/4": [66, 82, 117, 118, 121, 136, 157, 201, 220, 224, 245, 250, 300, 338, 365, 366, 383, 404, 1136, 1137, 1139, 1142, 1150, 1152, 1279, 1287, 1300, 1301, 2381, 2382, 2400, 2413, 2436, 2444, 2446, 2455], "ζ = 1/2": [86, 86, 102, 102, 131, 131, 163, 163, 191, 191, 260, 260, 364, 364, 391, 391, 436, 436, 1136, 1136, 1140, 1140, 1141, 1141, 1283, 1283, 1297, 1297, 2374, 2374, 2408, 2408, 2442, 2442, 2455, 2455]}, "(0, 0, ζ)": {"ζ = 0": [0, 0, 0, 105, 105, 153, 153, 157, 166, 166, 190, 275, 275, 277, 311, 381, 381, 410, 1131, 1131, 1144, 1144, 1163, 1167, 1274, 1289, 1303, 1305, 2389, 2394, 2394, 2394, 2427, 2427, 2458, 2465], "ζ = 1/4*": [40, 40, 91, 96, 96, 145, 145, 168, 184, 184, 235, 269, 289, 289, 298, 368, 368, 387, 1133, 1133, 1142, 1142, 1164, 1166, 1276, 1287, 1303, 1305, 2390, 2393, 2393, 2393, 2427, 2427, 2459, 2464], "ζ = 1/2": [69, 69, 75, 75, 132, 132, 157, 157, 200, 200, 272, 272, 314, 314, 321, 321, 345, 345, 1137, 1137, 1138, 1138, 1165, 1165, 1282, 1282, 1304, 1304, 2391, 2391, 2393, 2393, 2427, 2427, 2462, 2462]}}, "density_of_states": {"bin_width_cm-1": 200, "percent_of_modes": [24, 23, 3, 0, 0, 17, 11, 0, 0, 0, 0, 7, 16]}, "mean_frequency_cm-1": 985, "mean_frequency_by_element_cm-1": {"Na": 129, "B": 558, "H": 1306}, "debye_temperature_of_the_mean_frequency_K": 1890, "widest_gap_cm-1": 1069, "branch_groups": [{"branches": 18, "range_cm-1": [0, 435], "kinetic_energy_percent": {"H": 41, "Na": 33, "B": 25}}, {"branches": 6, "range_cm-1": [1131, 1167], "kinetic_energy_percent": {"H": 85, "B": 15}}, {"branches": 2, "range_cm-1": [1274, 1289], "kinetic_energy_percent": {"H": 100}}, {"branches": 2, "range_cm-1": [1296, 1305], "kinetic_energy_percent": {"H": 100}}, {"branches": 8, "range_cm-1": [2374, 2465], "kinetic_energy_percent": {"H": 93}}], "zero_point_energy_meV_per_atom": 183.2, "vibrational_free_energy_meV_per_atom": {"50 K": 183, "100 K": 182, "200 K": 175, "298 K": 163, "600 K": 103, "1000 K": -15}, "vibrational_entropy_J_per_K_mol_atoms": {"50 K": 1.0, "100 K": 3.9, "200 K": 9.5, "298 K": 13.9, "600 K": 23.6, "1000 K": 32.9}, "isochoric_heat_capacity_J_per_K_mol_atoms": {"50 K": 2.4, "100 K": 6.1, "200 K": 9.9, "298 K": 11.8, "600 K": 16.3, "1000 K": 20.0}, "isochoric_specific_heat_at_298_K_J_per_g_K": 1.88, "mean_on_site_force_constant_N_per_m": {"Na": 26, "B": 502, "H": 143}, "rms_displacement_along_one_axis_at_298_K_Å": {"Na": 0.171, "B": 0.148, "H": 0.224}, "rms_displacement_along_one_axis_at_0_K_Å": {"Na": 0.081, "B": 0.083, "H": 0.162}, "rms_displacement_by_axis_at_298_K_Å": {"Na": {"c": 0.148, "perpendicular to c": 0.182}, "B": {"c": 0.145, "perpendicular to c": 0.149}, "H": {"c": 0.217, "perpendicular to c": 0.227}}}, "measured": ["Measured on NaBH4 (Fm-3m): heat capacity 86.8 J/(mol K) (298 K).", "Measured on NaBH4 (Fm-3m): heat capacity 86.8 J/(mol K), or 14.5 J/(K·mol of atoms) (298 K).", "Measured on NaBH4 (I, Fm-3m): heat capacity 14.4 J/(K·mol of atoms).", "Measured on NaBH4 (crystalline NaBH4, Fm-3m): highest zone-centre phonon 2330 cm⁻¹ (powder, Raman spectroscopy).", "Measured on NaBH4 (rock salt type, face-centred cubic, Fm-3m): highest zone-centre phonon 2325 cm⁻¹ (powder, Raman spectroscopy).", "Measured on NaBH4 (Fm-3m): standard entropy 101.39 J/(mol K) (single crystal, 298.15 K, low-temperature calorimetry).", "Measured on NaBH4 (I, Fm-3m): standard entropy 104.7 J/(mol K).", "Measured on NaBH4 (Fm-3m): standard entropy 101.3 J/(mol K) (298 K)."], "structure": {"origin_choice": 2, "cell": {"a": 4.294, "c": 5.802}, "sites": [["Na", "2a", 0.75, 0.25, 0.75], ["B", "2b", 0.75, 0.25, 0.25], ["H", "8g", 0.25, 0.5175, 0.6295]], "relaxed_in": "r²SCAN", "starting_structure": "a calculated one from the Materials Project"}, "ground_state": {"method": "r²SCAN", "program": "dft", "energy_above_hull_meV_per_atom": 0, "magnetic_order": "none"}, "notes_on_the_results": {"notes": ["The optical frequencies at Γ are without the shift of the longitudinal modes, which takes none above the highest.", "The zone's boundary is listed only where a wave doubles the cell. The softest mode there has 61% of its kinetic energy on Na, 29% on B and 10% on H, and moves the atoms mostly perpendicular to c."]}, "run_times": {"this_property": ["r²SCAN single point, 9 runs (12 atoms, 128 k-points): 7 to 11 s each on 4 vCPUs, summing to 82 s.", "r²SCAN single point, 51 runs: from 5 s (24 atoms, 64 k-points) to 12 s (48 atoms, 32 k-points) on 16 vCPUs (AMD EPYC), summing to 6.7 min.", "r²SCAN DFPT permittivity and Born charges with their ground state (12 atoms, 96 k-points, further k-points of its own for the field's response): 9 s on 4 vCPUs (Intel Xeon).", "phonopy, phonon spectrum and thermal properties from given force constants (12 atoms): 2 s on 4 vCPUs (AMD EPYC).", "phonopy, phonon density of states from given force constants (12 atoms): 2 s on 4 vCPUs (AMD EPYC).", "phonopy, phonon dispersion from given force constants (12 atoms): 2 s on 4 vCPUs (AMD EPYC).", "Together these used 1.9 vCPU-hours."]}}